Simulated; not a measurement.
{"formula": "Ge3TeSe2", "space_group": "P3m1", "property": "shifts of the vibrations at Γ with pressure", "method": {"name": "harmonic modes at Γ, from force constants by displacements in r²SCAN+rVV10, in cells with 2% less and more volume, with the shape and atoms relaxed", "program": "The DFT code, with our own scripts for the modes and their slopes", "known_error": "In our tests on 14 insulators without moments, half of 62 measured slopes, all under 10 cm⁻¹ per GPa, were met within 0.4, and nine in ten within 1.1."}, "notes": ["A Grüneisen parameter is −d ln ν/d ln V, and a slope is that times the frequency over the bulk modulus, both at zero pressure and 0 K.", "In our tests, two codes' Grüneisen parameters differed by up to 0.15 for lines above 170 cm⁻¹, and mostly by up to 0.4 for those from 90 to 150, and none under 90 was compared. For a line near 90 cm⁻¹ that pressure softens fast, they were −5.9 and −4.4.", "Polar modes are taken at their transverse frequencies.", "The values leave out spin–orbit coupling.", "The remaining notes are on the crystal's structure and ground state.", "Without spin–orbit coupling, a narrow gap in r²SCAN+rVV10 of a compound of Sb, Te, Hg or Tl can be too wide as well as too narrow.", "With spin–orbit coupling a gap in r²SCAN+rVV10 is usually too narrow, so it needn't be nearer the real one than the gap without."], "values": {"highest_mode_slope_cm-1_per_GPa": 0.4, "highest_mode_gruneisen_parameter": 0.07, "least_gruneisen_parameter_of_modes_from_50_cm-1": -3.4, "modes": [{"frequency_cm-1": 56, "symmetry": "E", "allowed_in": "Raman and infrared", "gruneisen_parameter": 3.6, "slope_cm-1_per_GPa": 5.8, "kinetic_energy_and_motion": "Ge 56%, Te 26%, Se 18%"}, {"frequency_cm-1": 62, "symmetry": "E", "allowed_in": "Raman and infrared", "gruneisen_parameter": 3.7, "slope_cm-1_per_GPa": 6.7, "kinetic_energy_and_motion": "Ge 61%, Se 30%"}, {"frequency_cm-1": 77, "symmetry": "A1", "allowed_in": "Raman and infrared", "gruneisen_parameter": 4.0, "slope_cm-1_per_GPa": 9.0, "kinetic_energy_and_motion": "Te 42%, Ge 33%, Se 25%"}, {"frequency_cm-1": 89, "symmetry": "A1", "allowed_in": "Raman and infrared", "gruneisen_parameter": 3.9, "slope_cm-1_per_GPa": 10.0, "kinetic_energy_and_motion": "Se 59%, Ge 41%"}, {"frequency_cm-1": 98, "symmetry": "E", "allowed_in": "Raman and infrared", "gruneisen_parameter": -3.4, "slope_cm-1_per_GPa": -9.6, "kinetic_energy_and_motion": "Ge 52%, Se 43%; stretches Ge–Se"}, {"frequency_cm-1": 152, "symmetry": "E", "allowed_in": "Raman and infrared", "gruneisen_parameter": 0.1, "slope_cm-1_per_GPa": 0.3, "kinetic_energy_and_motion": "Ge 49%, Te 30%, Se 21%; stretches Ge–Te and Ge–Se"}, {"frequency_cm-1": 154, "symmetry": "E", "allowed_in": "Raman and infrared", "gruneisen_parameter": 0.4, "slope_cm-1_per_GPa": 1.7, "kinetic_energy_and_motion": "Se 57%, Ge 39%; stretches Ge–Se"}, {"frequency_cm-1": 160, "symmetry": "A1", "allowed_in": "Raman and infrared", "gruneisen_parameter": -2.1, "slope_cm-1_per_GPa": -9.6, "kinetic_energy_and_motion": "Ge 56%, Se 30%; stretches Ge–Se"}, {"frequency_cm-1": 202, "symmetry": "A1", "allowed_in": "Raman and infrared", "gruneisen_parameter": 0.04, "slope_cm-1_per_GPa": 0.2, "kinetic_energy_and_motion": "Ge 67%, Te 18%"}, {"frequency_cm-1": 204, "symmetry": "A1", "allowed_in": "Raman and infrared", "gruneisen_parameter": 0.07, "slope_cm-1_per_GPa": 0.4, "kinetic_energy_and_motion": "Ge 59%, Se 41%"}], "bulk_modulus_GPa": 34, "percent_change_of_axes_for_1_percent_of_volume": {"a": 0.13, "c": 0.75}}, "structure": {"cell": {"a": 4.007, "c": 10.456}, "sites": [["Ge", "1a", 0, 0, 0], ["Ge", "1b", "1/3", "2/3", 0.323], ["Ge", "1c", "2/3", "1/3", 0.6801], ["Te", "1a", 0, 0, 0.4702], ["Se", "1b", "1/3", "2/3", 0.8038], ["Se", "1c", "2/3", "1/3", 0.1246]], "relaxed_in": "r²SCAN+rVV10", "starting_structure": "a calculated one from the Open Quantum Materials Database"}, "ground_state": {"method": "r²SCAN+rVV10", "program": "dft", "energy_above_hull_meV_per_atom": 55, "magnetic_order": "none"}, "notes_on_the_results": {"notes": ["A separate calculation of its harmonic spectrum, by frozen waves, found no imaginary mode at its own wavevectors."]}, "run_times": {"this_property": ["r²SCAN+rVV10 relaxation in a fixed cell, 7 runs (6 atoms, 243 k-points): from 8 s (1 step) to 20 s (5 steps) on 4 vCPUs (AMD EPYC), summing to 1.7 min.", "r²SCAN+rVV10 finite-difference Γ-point phonons with their ground state, 4 runs (6 atoms): from 36 s (243 k-points) to 2.0 min (1,125 k-points) on 16 vCPUs (AMD EPYC), summing to 6.4 min.", "Together these used 1.8 vCPU-hours."]}}